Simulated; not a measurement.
{"formula": "WOF4", "space_group": "I4", "property": "point defect", "of": {"defect": "O vacancy"}, "method": {"name": "r²SCAN+rVV10 supercell at one k-point, searched from several starting structures in PBEsol, corrected for its size, and set against HSE06's band edges", "program": "VASP 6.6.1, with our DFT code for the band edges and the permittivity, and pydefect 0.10.1 for the correction", "known_error": "Seven anion vacancies' levels were 0.6 eV from measured ones on average; formation energies were 0.5 eV off for Schottky and Frenkel pairs, nearly all in halides, and a like calculation of neutral oxygen vacancies was 0.8 eV off."}, "notes": ["Charges from +2 to −2 were calculated, in a supercell of 60 atoms whose images lie 9.8 Å apart. There, at one mean-value k-point, away from Γ, VASP relaxed eight defect structures with PBEsol, and then, with r²SCAN+rVV10, the best at each charge that the defect held. A relaxation stops, often at its first step in the second functional, once it is predicted to gain under 4 meV more in the first or 8 meV in the second, and that gain is counted. One that runs out of steps may have up to 50 meV left. The size correction (after Kumagai and Oba) uses a static permittivity of 4.0 to 5.6 by axis.", "In such a compound of W, HSE06's gap may be too wide as well as too narrow, and the levels' depths err with it. The edges' error also passes into the formation energies of charged states, and of those with a shallow or localised carrier.", "The remaining notes are on the crystal's structure and ground state.", "In a wide-gap oxide of Ti, V, Nb, Ta, Mo or W, the gap in r²SCAN+rVV10 is typically 0 to 15% below the measured edge of absorption, by our tests.", "With spin–orbit coupling a gap in r²SCAN+rVV10 is usually too narrow, so it needn't be nearer the real one than the gap without."], "caution": "Some of these results are doubtful; see the notes after them.", "structure": {"cell": {"a": 6.317, "c": 3.955}, "sites": [["W", "2a", 0, 0, 0], ["O", "2a", 0, 0, 0.4346], ["F", "8c", 0.0857, 0.2746, 0.9186]], "relaxed_in": "r²SCAN+rVV10", "starting_structure": "a calculated one from the Materials Project"}, "values": {"host_band_gap_eV": 6.28, "stable_charges": [2, 1, 0], "further_charges_may_be_stable": true, "transition_levels": [{"charges": "+2/+1", "above_valence_band_eV": 3.17, "below_conduction_band_eV": 3.11, "kind": "electron localised at the defect"}, {"charges": "+1/0", "above_valence_band_eV": null, "below_conduction_band_eV": null}], "formation_energy_with_fermi_level_at_valence_band_top_eV": {"+2": -6.89, "+1": -3.72, "0": null}, "formation_energy_with_fermi_level_in_mid_gap_eV": -0.61, "growth_for_these_energies": {"favours_the_defect": "most", "chemical_potentials_from_elements_at_0_K_eV": {"O": -3.32}, "in_equilibrium_with": ["elemental W", "solid WF₆ from the Materials Project"]}, "opposite_growth": {"chemical_potentials_from_elements_at_0_K_eV": {"O": -1.1}, "in_equilibrium_with": ["O₂ gas at 1000 K and 1 bar"], "adds_to_formation_energy_eV": 2.22}, "unpaired_electrons": {"+2": 0, "+1": 1}, "capture_of_a_carrier": {"charge_before": 1, "captures": "hole", "zero_phonon_line_eV": 3.17, "relaxation_energy_eV": 1.1, "mean_phonon_energy_meV": 103, "huang_rhys_factor": 10.7, "classical_barrier_to_nonradiative_capture_eV": 0.98, "emission_peak_if_radiative_eV": 2.07, "emission_width_at_300_K_eV": 0.81}}, "ground_state": {"method": "r²SCAN+rVV10", "program": "our DFT code", "energy_above_hull_meV_per_atom": 0, "magnetic_order": "none"}, "notes_on_the_results": {"notes": ["Aligned by the mean electrostatic potential, HSE06's valence-band top lies 0.89 eV below r²SCAN+rVV10's, and its conduction-band bottom 0.50 eV above r²SCAN+rVV10's, whose gap is 4.89 eV with the supercell's settings. These values leave out spin–orbit coupling, which narrows the ground state's gap by 0.13 eV. Unless it is said below, a deep level stays put while those edges move, so its depth changes by that edge's shift.", "At the level (+2/+1) the electron is localised on a single W (one with 4 F and 2 O neighbours). Its energy is taken from the orbital that it fills, in the distorted cell with that orbital empty, since r²SCAN would spread it out, and moves with the conduction-band bottom from r²SCAN to HSE06. The level (+1/0) isn't given: a further electron may well be held like the one before it, but this method can't show how deeply. It isn't known whether the defect can turn negative.", "At a charge of +2, its nearest W (at first 1.72 Å away) moves about 0.8 Å outwards. At a charge of +1 the defect has the localised electron. 60% of its orbital is on one W, with 16% in all on two more W and 15% in all on two F nearby. The first W's 4 bonds to F, of 1.84 Å, lengthen by between 0.00 and 0.05 Å, and its 2 bonds to O, of 1.90 to 1.95 Å, lengthen by 0.05 Å.", "At a charge of 0 it or the atoms near it can rearrange, but the best such structure that was found misses being stable by 0.49 eV where it comes nearest: its nearest W (at first 1.72 Å away) moves about 0.5 Å inwards.", "At a charge of +1 the defect can capture a hole from the valence-band top, which frees 3.17 eV. The atoms then move, by 1.7 amu^½ Å in mass-weighted distance, and give 1.10 eV to phonons, so the emission peaks at 2.07 eV. Of that relaxation, 0.77 eV is the correction for the cell's size, mostly for the ions' polarisation beyond it. The motion and its forces are only those within the cell. By the forces that set off that motion, the phonons' mean energy is 103 meV, and so the Huang–Rhys factor is 11. That makes the band 0.79 eV wide at half its height in the cold, and 0.81 eV at 300 K. The two states' parabolas cross 0.98 eV up, which is the classical barrier to capture without light. Any error in HSE06's gap passes into these energies. Stiff modes rule the phonons' mean energy, so the Huang–Rhys factor is a lower bound. The hole is taken from its band's edge, though by this method it first traps itself in this crystal, by 1.14 eV, which would lower the zero-phonon line by as much. In our tests in GaN, this method's emission peaks were 0.15 to 0.9 eV too low.", "These further numbers aren't settled. By r²SCAN+rVV10's own states, at +2, +1, 0 and −1, without the trapped one, (+1/0) lies 0.38 eV below the conduction-band bottom.", "With the Fermi level at the conduction-band bottom, F on O's site and a distant vacancy of F together cost 1.3 eV less, so there this vacancy may turn into such a pair. By this method an electron also traps itself in the perfect crystal, by 0.72 eV, so no more than the rest of its depth binds it to the defect.", "These numbers aren't settled, and are only for information. With the Fermi level at the valence-band top, the formation energy came out at 2.31 eV or less at a charge of 0. A bound isn't a run's energy, but that of the next charge with a weakly bound carrier added.", "F₂ and O₂ are taken as no richer than at 1000 K and 1 bar, and all else is at 0 K. With the Fermi level less than 3.72 eV above the valence-band top its energy is below zero, so it would form until it had pushed the Fermi level back."]}, "run_times": {"this_property": ["Our DFT code, r²SCAN single point, 2 runs (6 atoms): 5 s (108 k-points) and 9 s (500 k-points) on 4 vCPUs (AMD EPYC).", "Our DFT code, r²SCAN single point with band energies, 3 runs (6 atoms, 108 k-points): from 6 s (bands at 59 k-points) to 10 s (bands at 113 k-points) on 4 vCPUs (AMD EPYC), summing to 22 s.", "Our DFT code, HSE06 single point with band energies (6 atoms, 81 k-points, bands at 5 k-points): 18 s on 16 vCPUs (AMD EPYC).", "Our DFT code, r²SCAN single point with band energies (6 atoms, 360 k-points, bands at 4 k-points): 7 s on 4 vCPUs (AMD EPYC).", "Our DFT code, r²SCAN DFPT Γ-point phonons, permittivity and Born charges with their ground state (6 atoms, 108 k-points, further k-points of its own for the field's response): 46 s on 4 vCPUs (Intel Xeon Platinum 8223CL).", "pydefect, finite-size charge corrections, 14 runs: 2 to 4 s each on 4 vCPUs, summing to 39 s.", "Its runs, timed or not, include those on the perfect crystal, and any on an element, but not those behind its hull of competing phases."]}}